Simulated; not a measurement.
{"formula": "Mo4Cr", "space_group": "I4/m", "property": "magnetic moments under pressure", "method": {"name": "r²SCAN, from cells of slightly less and more volume with the shape and atoms relaxed, at 0 K", "program": "dft", "known_error": "In our tests of r²SCAN on three strongly magnetic metals, the net moment's fall with pressure was within 12% of the measured one in two of them, but three times too small in YFe₂, and in 29 crystals whose d ln m/d ln V was 1 or more, another meta-GGA found no magnetic order in half, and typically differed by a factor of two in the rest."}, "notes": ["The remaining notes are on the crystal's structure and ground state.", "r²SCAN puts the magnetic metals Cr, Fe and Co too low in energy beside many of their compounds, so one that has been made can seem unstable, most of all where that element is among its competing phases.", "r²SCAN can give a metal moments that are too large, or that the real one lacks, and can choose the wrong order."], "structure": {"cell": {"a": 6.946, "c": 3.112}, "sites": [["Mo", "8h", 0.2009, 0.3984, 0], ["Cr", "2a", 0, 0, 0]], "relaxed_in": "r²SCAN", "starting_structure": "a calculated one from the Alexandria database"}, "values": {"log_moment_slope_with_log_volume": 6.45, "hydrostatic_bulk_modulus_GPa": 224}, "ground_state": {"method": "r²SCAN", "program": "dft", "energy_above_hull_meV_per_atom": 97, "magnetic_order": "antiferromagnetic"}, "notes_on_the_results": {"notes": ["With 2% less and more volume (steps of 0.02 in ln V), and the shape and atoms relaxed, in the same magnetic order, the pressure changes by +4.68 and −4.27 GPa, which is a bulk modulus of 224 GPa. Each 1% of volume changes a by 0.33% and c by 0.34%.", "The integral of the spin density's size, which is 0.71 μB per atom, changes by −13.44% when squeezed and by +12.36% when stretched, so d ln m/d ln V is 6.45."]}, "run_times": {"this_property": ["r²SCAN relaxation in a fixed cell, 5 runs (10 atoms, 550 k-points, spin-polarised): from 14 s (1 step) to 28 s (3 steps) on 16 vCPUs, summing to 1.7 min."]}}